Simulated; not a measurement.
{"formula": "Ba3In", "space_group": "P6_3/mmc", "property": "orbital make-up of the electronic states", "method": {"name": "r²SCAN, with Löwdin's projections of the states", "program": "our DFT code", "known_error": "In our tests on 61 crystals, our DFT code and VASP agreed within 0.05 eV on a centre and 1 point on a share nine times in ten, but another choice of orbitals often changes a share by 10 to 60% of itself, and typically moves a centre by 0.1 eV, or by 0.3 for an early metal's d and 0.7 for a metal's p."}, "notes": ["Our DFT code projects the states on free atoms' orbitals, made orthogonal by Löwdin's method, and our own script averages over energy, so counts and shares are approximate.", "A shell's centre is the mean energy of the middle 80% of its filled states, over all its element's atoms, and its marks are the means around their 10% and 90% points. Its count includes its share of the bonds, so a formally empty shell has one too.", "Energies are from the Fermi level, and states are counted down to −17 eV. A shell may have gaps between its marks, so its centre is a mean and needn't be a level. Weight in a distant band can pull a mark far out, and the centre too.", "Densities of states are of both spins, and are converged to about 5%, except beside narrow peaks and in dips. Those at the Fermi level are averaged over about 0.1 eV, so beside a steep edge they take in its tail.", "The rest of the states lies in shells that aren't named, such as most elements' outer s, or in no orbital, as between the atoms. Most metals' empty p shells aren't projected on, so their neighbours' counts and shares take in part of that weight.", "The empty d shell of Ba is projected on for the shares, and not for the counts.", "The d shell of Ba is wide enough to take in part of the neighbours' states, so its weight at the Fermi level can be too high.", "These states are calculated without spin–orbit coupling, which would split Ba 5p and In 5p."], "caution": "The crystal's structure or ground state is in some doubt; see the notes after the results.", "structure": {"cell": {"a": 8.233, "c": 6.114}, "sites": [["Ba", "6h", 0.8198, 0.6396, 0.25], ["In", "2c", "1/3", "2/3", 0.25]], "relaxed_in": "r²SCAN", "starting_structure": "a guess, made by putting other elements into another crystal's structure, and relaxing or resizing it with learned potentials"}, "values": {"filled_shells": {"Ba 5p": {"electrons_per_atom": 6.0, "centre_eV": -14.55, "lower_mark_eV": -15.0, "upper_mark_eV": -14.2}, "In 5s": {"electrons_per_atom": 1.7, "centre_eV": -4.74, "lower_mark_eV": -5.0, "upper_mark_eV": -4.1}, "In 5p": {"electrons_per_atom": 3.6, "centre_eV": -0.73, "lower_mark_eV": -2.1, "upper_mark_eV": -0.3}}, "states_at_the_fermi_level_per_eV_per_atom": 0.43, "mean_states_per_eV_per_atom_in_ranges_from_the_fermi_level": {"−1.5 to 0 eV": 1.06, "−0.3 to 0 eV": 0.62, "0 to 0.3 eV": 0.75, "0 to 1.5 eV": 1.14}, "shares_at_the_fermi_level_percent": {"Ba 5d": 69, "In 5p": 20, "the rest": 11}, "states_at_the_fermi_level_per_eV_per_atom_of_its_element": {"Ba 5d": 0.4, "In 5s": 0.006, "In 5p": 0.35}}, "ground_state": {"method": "r²SCAN", "program": "our DFT code", "energy_above_hull_meV_per_atom": 58, "magnetic_order": "ferromagnetic", "kind_of_order_is_decided_in_this_method": false}, "notes_on_the_results": {"notes": ["Within 1.5 eV of the Fermi level the density of states, per eV and atom and averaged over about 0.1 eV, is highest (1.97) at −0.50 eV. It stays above half of that from −0.78 to −0.28 eV. Within 1.5 eV of the Fermi level it is lowest (0.34) at the lower end of that range.", "The remaining notes are on the crystal's structure and ground state.", "The crystal lies 58 meV per atom above another structure of this formula, one from OQMD in space group P6_3/m.", "The magnetic order is undecided, since a rougher run with opposed spins, which are slight within the atomic spheres, ended near or below parallel spins and wasn't followed up. DFT often gives a metal weak moments that the real one lacks, so this one's may not be real."]}, "run_times": {"this_property": ["Our DFT code, r²SCAN single point with density of states, 4 runs (8 atoms, 150 k-points, 891-point k-mesh for the density of states, spin-polarised): 35 s to 1.9 min each on 16 vCPUs (AMD EPYC), summing to 5.0 min.", "Of these, the runs added for the analysis of the shells (methods run: r²SCAN) used 42 vCPU-minutes.", "Of these, the runs added for the analysis of the Fermi level (methods run: r²SCAN) used 39 vCPU-minutes.", "A calculation may also rest on runs that weren't added for it."]}}